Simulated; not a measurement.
{"formula": "BaY4Si5O17", "space_group": "P2_1/m", "property": "point defect", "of": {"defect": "interstitial H"}, "method": {"name": "HSE06 supercell at one k-point, with the atoms held where r²SCAN left them after a search in PBEsol, and corrected for its size", "program": "VASP 6.6.1, with our DFT code for the band gap and the permittivities, and pydefect 0.10.1 for the correction", "known_error": "Hydrogen's levels were 0.09 eV from measured ones on average in eight semiconductors, though in wide gaps it came out deep where a shallow state is also seen."}, "notes": ["Charges from +1 to −1 were calculated, in a supercell of 162 atoms whose images lie 10.0 Å apart. There, at one mean-value k-point, away from Γ, VASP relaxed eleven defect structures with PBEsol, and then, with r²SCAN, the best at each charge that the defect held. A relaxation stops, often at its first step in the second functional, once it is predicted to gain under 4 meV more in the first or 8 meV in the second, and that gain is counted. One that runs out of steps may have up to 50 meV left. The size correction (after Kumagai and Oba) uses a static permittivity of 8.8 to 10.8 by axis.", "Only its likeliest places were calculated, so a lower one may have been missed. Only the nearest neighbours are listed, so longer bonds may be left out.", "The remaining notes are on the crystal's structure and ground state.", "The gap in r²SCAN is typically 20 to 30% too narrow, by our tests."], "caution": "Some of these results are doubtful; see the notes after them.", "values": {"host_band_gap_eV": 6.64, "stable_charges": [1, -1], "transition_levels": [{"charges": "+1/-1", "above_valence_band_eV": 4.41, "below_conduction_band_eV": 2.23}]}, "structure": {"cell": {"a": 5.542, "b": 19.794, "c": 6.881, "beta": 106.65}, "sites": [["Ba", "2e", 0.2433, 0.25, 0.3107], ["Y", "4f", 0.3011, 0.0389, 0.6182], ["Y", "4f", 0.3523, 0.6584, 0.0185], ["Si", "2e", 0.0644, 0.25, 0.7807], ["Si", "4f", 0.1968, 0.0608, 0.0956], ["Si", "4f", 0.2284, 0.6358, 0.4927], ["O", "2a", 0, 0, 0], ["O", "2e", 0.3559, 0.25, 0.9186], ["O", "2e", 0.8665, 0.25, 0.9142], ["O", "4f", 0.0184, 0.1837, 0.6304], ["O", "4f", 0.0437, 0.1284, 0.1151], ["O", "4f", 0.1031, 0.5635, 0.5188], ["O", "4f", 0.3624, 0.6735, 0.703], ["O", "4f", 0.3696, 0.0732, 0.9412], ["O", "4f", 0.3741, 0.0342, 0.3131], ["O", "4f", 0.4194, 0.6295, 0.3516]], "relaxed_in": "r²SCAN", "starting_structure": "a calculated one from the Materials Project"}, "ground_state": {"method": "r²SCAN", "program": "our DFT code", "energy_above_hull_meV_per_atom": 0, "magnetic_order": "none"}, "notes_on_the_results": {"notes": ["VASP then ran HSE06 on three of the defect's structures and on the perfect cell, with the atoms held. Those are the states that were stable in r²SCAN or might become so, and the hybrid hasn't tested any other charge. The valence-band top is the perfect cell's highest level, moved by r²SCAN's step from its k-point to the true top, and the gap of 6.6 eV is HSE06's by our DFT code.", "As the Fermi level rises through the gap, the defect's charge goes from +1 to −1. (+1/−1) lies 4.41 eV above the valence-band top and 2.23 eV below the conduction-band bottom. It takes more than one electron at once (negative U), and there the charge 0 lies 1.06 eV higher.", "Counting from the valence-band top, the study from r²SCAN's energies, in the same gap, has (+1/−1) at 4.32 eV.", "At a charge of +1, it has 1 O at 0.98 Å. At a charge of −1, it has 1 Si at 1.65 Å.", "HSE06 often makes so wide a gap too narrow, by a few tenths of an eV or, in the widest, by over 2 eV, so levels may lie further from one edge or both than is given, and one just inside the true gap may be missed."]}, "run_times": {"this_property": ["Our DFT code, r²SCAN single point (54 atoms, 12 k-points): 11 s on 16 vCPUs (AMD EPYC).", "Our DFT code, HSE06 single point with band energies (54 atoms, 10 k-points, bands at 2 k-points): 4.4 min on 32 vCPUs (AMD EPYC).", "Our DFT code, r²SCAN single point with band energies (54 atoms, 24 k-points, bands at 4 k-points): 20 s on 16 vCPUs (AMD EPYC).", "Our DFT code, r²SCAN DFPT Γ-point phonons, permittivity and Born charges with their ground state (54 atoms, 12 k-points, further k-points of its own for the field's response): 5.2 min on 16 vCPUs (AMD EPYC).", "pydefect, finite-size charge corrections, 13 runs: 3 to 4 s each on 4 vCPUs, summing to 47 s.", "Its runs, timed or not, include those on the perfect crystal, and the semilocal search for the defect's structures."]}}